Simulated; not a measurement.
{"material": "amorphous Si₆₀B₃₂Zr₈ oxide", "family": "silicate glasses and oxynitrides", "design": {"base": "Si", "second": "B", "second_percent": 32, "third": "Zr", "third_percent": 8, "fourth": null, "fourth_percent": 0, "nitrogen": 0}, "nominal_atomic_percent": {"B": 11.27, "O": 64.79, "Si": 21.13, "Zr": 2.82}, "method": "The learned potential PET-MAD-S 1.6 cooled 6 melts of about 100 atoms (starting temperature 4300 to 4500 K) at 120 K/ps, with its pressure corrected to DFT's, to 45% of their starting temperature, and then to 300 K in a few ps. r²SCAN+rVV10 then relaxed each glass's atoms and volume at 0 K. Springs kept the hot anions from pairing. So fast a quench leaves more disorder than a real glass has, and the composition may really crystallise or unmix. VASP then calculated the cells in r²SCAN+rVV10 at one k-point, without spin. A learned potential proposes how the ions follow a strain or a field, and directions in which it slides are pinned. That can leave one cell's modulus a fifth too high. The moduli are Voigt's averages, an upper bound. Neighbours are counted within 1.32 times the cation's usual distance to its three nearest anions, and their means are over the cations. The mean bond length averages each kind of bond's median. The formation energy is from the elements' crystals and molecules, with no correction. The electrons' responses are plain r²SCAN's. The spectrum is of independent electrons on a finer mesh, with the empty bands raised by HSE06's shift. Tauc's line is fitted where α is 30,000 to 100,000 per cm, and no gap is given where it ends well below the cells' lowest transitions. The index is at 633 nm, from ε∞ in a finite field, with that spectrum's dispersion.", "check_against_measurements": {"summary": "Against measurements on dense films and bulk glasses of oxides and oxynitrides, this method's mean error, and its root-mean-square error in a change, were: density 1% low and 5% (45 cases); Young's modulus 18% low and 21% (29 cases); index 1% high and 3% (34 cases); dielectric constant κ 3% low and 37% (76 cases); Tauc gap 13% low and 23% (31 cases, and 1 with no value). Over amorphous materials of all sorts, they were 1% high and 2% for 50 bond lengths, and 1% high and 13% for 53 coordination numbers. No formation energy or thermal conductivity was compared.", "properties": {"density": {"bar": "met", "least_change_taken_as_resolved": "12%"}, "Young's modulus": {"bar": "missed, with an error in a change of 21% (23% among films), against a bar of 11% and 64% for predicting no change", "least_change_taken_as_resolved": "26%"}, "refractive index": {"bar": "missed, with an error in a change of 4.1% among films, against a bar of 3.5% and 19% for predicting no change", "least_change_taken_as_resolved": "7%"}, "dielectric constant κ": {"bar": "missed, with an error in a change of 37% (45% among films), against a bar of 15% and 90% for predicting no change", "least_change_taken_as_resolved": "57%"}, "Tauc gap": {"bar": "missed, with an error in a change of 23%, against a bar of 9% and 39% for predicting no change", "least_change_taken_as_resolved": "26%"}, "mean bond length": {"bar": "missed, with an error in a change of 2.7% among films, against a bar of 2% and 22% for predicting no change", "least_change_taken_as_resolved": "4%"}, "mean coordination number": {"bar": "missed, with an error in a change of 13% (15% among films), against a bar of 10% and 69% for predicting no change", "least_change_taken_as_resolved": "17%"}}}, "density_g_per_cm3": {"mean": 2.32, "standard_error": 0.032, "cells": 6}, "youngs_modulus_gpa": {"mean": 44.42, "standard_error": 3.755, "cells": 6}, "refractive_index": {"mean": 1.499, "standard_error": 0.005, "cells": 4}, "static_dielectric_constant": {"mean": 4.154, "standard_error": 0.058, "cells": 4}, "tauc_gap_ev": {"mean": 6.662, "standard_error": 0.169, "cells": 4}, "mean_coordination": {"mean": 3.763, "standard_error": 0.02, "cells": 6}, "mean_bond_length_angstrom": {"mean": 1.594, "standard_error": 0.004, "cells": 6}, "formation_energy_ev_per_atom": {"mean": -2.88, "standard_error": 0.01, "cells": 6}, "neighbours": {"B": {"O": {"number": 3.029, "median_distance_angstrom": 1.367}}, "O": {"B": {"number": 0.531, "median_distance_angstrom": 1.367}, "Si": {"number": 1.299, "median_distance_angstrom": 1.62}, "Zr": {"number": 0.216, "median_distance_angstrom": 1.997}}, "Si": {"O": {"number": 4.0, "median_distance_angstrom": 1.62}}, "Zr": {"O": {"number": 4.941, "median_distance_angstrom": 1.997}}}, "spectrum": {"note": "Near and below the gap it includes the defect states that so fast a quench leaves.", "photon_energy_ev": [5.7, 6.2, 6.7, 7.2, 7.7, 8.2, 8.7, 9.2, 9.7], "epsilon_2": [0.0, 0.003, 0.062, 0.152, 0.508, 0.646, 0.65, 0.881, 1.152]}, "notes_on_the_results": {"remarks": ["HSE06's highest filled and lowest empty levels at Γ, which may be a defect's, lie 5.50, 7.13, 6.23, 5.81 eV apart in the cells. It puts the six levels on each side of the gap 1.23 eV further apart, on average, than r²SCAN does.", "Tauc's line is fitted to the cells' mean r²SCAN spectrum of independent electrons, raised by that much, where α is 30,000 to 100,000 cm⁻¹. α first reaches 10,000 cm⁻¹ at 6.65 eV and 100,000 cm⁻¹ at 7.65 eV.", "The cells' own indices are 1.508, 1.495, 1.506, 1.485, and those cells' mean density is 2.275 g/cm³."]}, "run_times": ["melt and quench on the learned potential PET-MAD-S 1.6, 6 runs (97 to 102 atoms): 7,057 to 8,388 s each on 4 vCPUs (AMD EPYC).", "r²SCAN+rVV10 relaxation in VASP, 6 runs (97 to 102 atoms): 224 to 843 s each on 16 vCPUs (AMD EPYC, Intel Xeon).", "r²SCAN response to a field in VASP, 4 runs (97 to 102 atoms): 838 to 1,866 s each on 16 vCPUs (AMD EPYC, Intel Xeon).", "r²SCAN response to a field in VASP (again, by damped steps, as the Born charges had missed their sum rule), 3 runs (97 to 102 atoms): 1,143 to 3,081 s each on 16 vCPUs (AMD EPYC, Intel Xeon).", "r²SCAN+rVV10 force constants in VASP, 4 runs (97 to 102 atoms): 421 to 602 s each on 16 vCPUs (AMD EPYC, Intel Xeon).", "r²SCAN+rVV10 elastic constants in VASP, 6 runs (97 to 102 atoms): 674 to 1,659 s each on 16 vCPUs (AMD EPYC, Intel Xeon).", "HSE06 levels in VASP, 4 runs (97 to 102 atoms): 124 to 231 s each on 16 vCPUs (AMD EPYC, Intel Xeon).", "r²SCAN optical spectrum in VASP, 4 runs (97 to 102 atoms): 427 to 727 s each on 16 vCPUs (AMD EPYC, Intel Xeon)."]}